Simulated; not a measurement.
{"formula": "Ca2Zn6Sn3", "space_group": "P-62m", "property": "Bader charges", "method": {"name": "r²SCAN, with Bader's analysis of the density", "program": "our DFT code", "known_error": "In our tests on over 100 crystals, our DFT code's and VASP's mean charges of an element differed by 0.01 e in the median, and by about 0.3 e at most, in perchlorates, where our DFT code's match a calculation with all the electrons."}, "notes": ["Sites are numbered by element in the order of the structure's list, and are given only where an element's atoms differ by 0.05 e or more.", "A Bader charge is not an oxidation state: in a salt it's usually smaller, and in an alloy it also counts how the atoms share the space.", "Our own script averages the atoms' charges, and gives any maximum of the density on a bond between two like atoms of a non-metal or metalloid to those atoms.", "Electrons between the atoms, as in an electride, count as an atom's unless the density has a maximum there.", "The values leave out spin–orbit coupling.", "The remaining notes are on the crystal's structure and ground state.", "r²SCAN puts grey tin, the reference for Sn, about 0.1 eV per atom too far below white tin, the metal (against the real difference in Mehl et al., arXiv:2010.07168). So a metal's formation energy can be about 0.1 eV too high for each Sn atom, as our fit to measured intermetallics also finds, with a wide scatter. That changes its energy above the hull only where elemental Sn is a competing phase."], "values": {"mean_charges_e": {"Ca": 1.4, "Zn": -0.05, "Sn": -0.83}, "charges_of_unlike_sites_e": {"Zn1": -0.11, "Zn2": 0.0}, "mean_basin_volumes_Å3": {"Ca": 15.4, "Zn": 18.8, "Sn": 31.6}}, "structure": {"cell": {"a": 7.943, "c": 4.358}, "sites": [["Ca", "2c", "1/3", "2/3", 0], ["Zn", "3f", 0.1807, 0, 0], ["Zn", "3g", 0.7119, 0, 0.5], ["Sn", "3g", 0.3736, 0, 0.5]], "relaxed_in": "r²SCAN", "starting_structure": "a calculated one from the Open Quantum Materials Database"}, "ground_state": {"method": "r²SCAN", "program": "our DFT code", "energy_above_hull_meV_per_atom": 70, "magnetic_order": "none"}, "run_times": {"this_property": ["Our DFT code, r²SCAN single point with Bader charges (11 atoms, 588 k-points): 40 s on 4 vCPUs (AMD EPYC)."]}}